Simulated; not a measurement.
{"formula": "Ba2LaPuO6", "space_group": "P2_1/c", "property": "magnetic ground state among collinear orders", "method": {"name": "r²SCAN+U (U = 1 eV on Pu)", "program": "dft", "known_error": "Our tests don't give its error for the magnetic order of a compound of Np or Pu, and it can choose the wrong order, or give one to a crystal that really has none."}, "notes": ["The moments are spins alone, and a site's is that within a sphere whose radius is about 0.4 of its atom's shortest bond.", "A label such as O1 counts that element's sites, in the structure's order.", "The values with spin–orbit coupling rest on a further run, with no atom moved and the spins started along c. All the others leave it out. A small change in an actinide's spin doesn't show that the coupling matters little.", "The moments on plutonium are the spins alone, without the orbital moment, which opposes the spin and is usually as large or larger. The real moments on plutonium, and their order, may be quite different, or they may vanish."], "caution": "Some of these results are doubtful; see the notes after them.", "values": {"magnetic_order": "antiferromagnetic", "kind_of_order_is_decided_in_this_method": true, "net_moment_μB_per_formula_unit": 0.0, "site_moments_μB": {"Pu": [2.8, -2.8], "O1": [0.04, -0.04], "O2": [0.04, -0.04], "O3": [0.04, -0.04]}, "with_spin_orbit": {"sizes_of_spin_moments_μB": {"Pu": 2.61}}, "without_it_on_the_same_k_points": {"sizes_of_spin_moments_μB": {"Pu": 2.8}}, "list_of_orders": [{"order": "the ground state's order (spins opposed in none of the Pu–Pu pairs at 6.25 Å and 3/4 at 6.28 Å)", "energy_meV_per_magnetic_atom": -1.7}, {"order": "spins opposed in all of the Pu–Pu pairs at 6.25 Å and 1/4 at 6.28 Å", "energy_meV_per_magnetic_atom": -1.6}, {"order": "spins opposed in half of the Pu–Pu pairs at 6.25 Å and half at 6.28 Å", "energy_meV_per_magnetic_atom": -1.1}, {"order": "spins opposed in half of the Pu–Pu pairs at 6.25 Å and 1/4 at 6.28 Å", "energy_meV_per_magnetic_atom": -0.6}, {"order": "parallel spins", "energy_meV_per_magnetic_atom": 0}]}, "structure": {"cell": {"a": 6.273, "b": 6.278, "c": 10.819, "beta": 125.14}, "sites": [["Ba", "4e", 0.2584, 0.0263, 0.7502], ["La", "2a", 0, 0, 0], ["Pu", "2d", 0.5, 0, 0.5], ["O", "4e", 0.1811, 0.0218, 0.2651], ["O", "4e", 0.2778, 0.7055, 0.0439], ["O", "4e", 0.3442, 0.231, 0.0473]], "relaxed_in": "r²SCAN+U (U = 1 eV on Pu)", "starting_structure": "a calculated one from the Alexandria database"}, "ground_state": {"method": "r²SCAN+U", "program": "dft", "energy_above_hull_meV_per_atom": 0}, "notes_on_the_results": {"notes": ["By their coarse meshes of k-points, the list's energies can be several meV off.", "Spins are parallel out to 6.25 Å, and opposed in 3/4 of the Pu–Pu pairs at 6.28 Å and in all at 8.85 Å. The spins form alternating (100) layers, 5.1 Å apart. With its spins parallel, the net moment is 3.00 μB per formula unit, which counts the spin outside the spheres too.", "This is the lowest state found from nine collinear starts. The list's distances and energies, per Pu, are from rougher runs with fewer k-points, on the structure relaxed from parallel spins. With the full k-points, and relaxed only where that promised a gain, this state lies 1.6 meV per Pu below parallel spins. Relaxing this order promised next to no gain, so its structure is the one to which the parallel start relaxed. The list leaves out further states, from −0.1 up.", "The electrons with a U may settle in several states, and this is the lowest that a search found in this cell."]}}